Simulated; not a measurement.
{"formula": "CuZn2Ga", "space_group": "Cmcm", "property": "orbital make-up of the electronic states", "method": {"name": "r²SCAN, with Löwdin's projections of the states", "program": "our DFT code", "known_error": "In our tests on 61 crystals, our DFT code and VASP agreed within 0.05 eV on a centre and 1 point on a share nine times in ten, but another choice of orbitals often changes a share by 10 to 60% of itself, and typically moves a centre by 0.1 eV, or by 0.3 for an early metal's d and 0.7 for a metal's p."}, "notes": ["Our DFT code projects the states on free atoms' orbitals, made orthogonal by Löwdin's method, and our own script averages over energy, so counts and shares are approximate.", "A shell's centre is the mean energy of the middle 80% of its filled states, over all its element's atoms, and its marks are the means around their 10% and 90% points. Its count includes its share of the bonds, so a formally empty shell has one too.", "In our tests against measurement (in arXiv:1505.05245 and arXiv:2007.11150), r²SCAN put the d states of Zn and Cd 1.6 to 3.2 eV too high.", "Energies are from the Fermi level, and states are counted down to −12 eV, or −17 for Zn 3d, Ga 4s and Ga 4p. A shell may have gaps between its marks, so its centre is a mean and needn't be a level. Weight in a distant band can pull a mark far out, and the centre too.", "Densities of states are of both spins, and are converged to about 5%, except beside narrow peaks and in dips. Those at the Fermi level are averaged over about 0.1 eV, so beside a steep edge they take in its tail.", "The remaining notes are on the crystal's structure and ground state.", "The crystal's structure is within 0.1 Å of space group P6_3/mmc."], "caution": "Some of these results are doubtful; see the notes after them.", "structure": {"cell": {"a": 4.18, "b": 7.2, "c": 7.657}, "sites": [["Cu", "4c", 0, 0.1653, 0.25], ["Zn", "8f", 0, 0.167, 0.5773], ["Ga", "4c", 0, 0.4993, 0.25]], "relaxed_in": "r²SCAN", "starting_structure": "a calculated one from the Alexandria database"}, "values": {"filled_shells": {"Cu 3d": {"electrons_per_atom": 9.7, "centre_eV": -4.29, "lower_mark_eV": -5.3, "upper_mark_eV": -3.4}, "Zn 3d": {"electrons_per_atom": 10.0, "centre_eV": -8.14, "lower_mark_eV": -8.6, "upper_mark_eV": -7.6}, "Ga 4s": {"electrons_per_atom": 1.5, "centre_eV": -7.13, "lower_mark_eV": -10.3, "upper_mark_eV": -2.3}, "Ga 4p": {"electrons_per_atom": 3.1, "centre_eV": -4.11, "lower_mark_eV": -8.5, "upper_mark_eV": -0.9}}, "states_at_the_fermi_level_per_eV_per_atom": 0.28, "mean_states_per_eV_per_atom_in_ranges_from_the_fermi_level": {"−1.5 to 0 eV": 0.2, "−0.3 to 0 eV": 0.22, "0 to 0.3 eV": 0.29, "0 to 1.5 eV": 0.3}, "shares_at_the_fermi_level_percent": {"Ga 4p": 32, "Ga 4s": 11, "Cu 3d": 10, "Zn 3d": 2, "the rest": 45}, "states_at_the_fermi_level_per_eV_per_atom_of_its_element": {"Cu 3d": 0.12, "Zn 3d": 0.01, "Ga 4s": 0.13, "Ga 4p": 0.36}}, "ground_state": {"method": "r²SCAN", "program": "our DFT code", "energy_above_hull_meV_per_atom": 68, "magnetic_order": "none"}, "notes_on_the_results": {"notes": ["Within 1.5 eV of the Fermi level the density of states, per eV and atom and averaged over about 0.1 eV, is highest (0.37) at +1.05 eV. Within 1.5 eV of the Fermi level it is lowest (0.16) at −0.40 eV.", "The rest of the states lies in shells that aren't named, such as most elements' outer s, or in no orbital, as between the atoms. At the Fermi level it is so large that the named shells are a poor description. Most metals' empty p shells aren't projected on, so their neighbours' counts and shares take in part of that weight."]}, "run_times": {"this_property": ["Our DFT code, r²SCAN single point with density of states (8 atoms, 500 k-points, 2,916-point k-mesh for the density of states): 37 s on 16 vCPUs (Intel Xeon)."]}}